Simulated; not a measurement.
{"formula": "C10H11NO3S", "space_group": "P-1", "property": "refractive index and optical absorption", "method": {"name": "r²SCAN+rVV10 by independent particles, moved to HSE06's gap, without excitons, local fields, phonons or spin–orbit coupling", "program": "dft", "known_error": "In our tests on three crystals of molecules or rare-gas atoms the refractive index was 6 to 9% too high, partly because their relaxed cells are denser than the measured ones."}, "notes": ["Local fields, which are strong in a molecule or a molecular ion, would lower the index most along its bonds, and can halve the birefringence, though they hardly changed a carbonate's.", "The onsets rest on HSE06's gap, which is too narrow in such crystals, and leave out excitons, which lower a real edge and so take back much of that error, or reverse it. In our two tests, that gap lay 0.3 and 0.4 eV above the measured edge of absorption.", "Coordinates of k are in the reciprocal axes of the conventional cell.", "The remaining notes are on the crystal's structure and ground state.", "In a crystal of molecules, the gap in r²SCAN+rVV10 was typically 35 to 45% narrower than by G₀W₀ in our tests."], "values": {"refractive_index_at_long_wavelengths": 1.76, "electronic_permittivity": 3.11, "refractive_index_at_589_nm": 1.82, "refractive_index_at_589_nm_by_polarisation": {"nearly perpendicular to the bc plane": 1.58, "at 20° from c": 1.91, "at 10° from b": 1.94}, "birefringence_at_long_wavelengths": 0.303, "birefringence_at_589_nm": 0.366, "abbe_number": 17, "onset_of_direct_absorption_at_1_per_μm_eV": 3.54, "onset_above_band_gap_eV": 0.08, "onset_of_direct_absorption_at_10_per_μm_eV": 3.59, "direct_absorption_at_589_nm_per_μm": 0, "efficiency_of_an_ideal_solar_cell_0.5_μm_thick_by_direct_absorption_percent": 1.1}, "structure": {"cell": {"a": 6.808, "b": 7.927, "c": 9.454, "alpha": 100.39, "beta": 94.48, "gamma": 104.95}, "sites": [["C", "2i", -0.0003, 0.0485, 0.1924], ["C", "2i", 0.1997, 0.4384, 0.8352], ["C", "2i", 0.2173, 0.9427, 0.8465], ["C", "2i", 0.2253, 0.3863, 0.6762], ["C", "2i", 0.2484, 0.5231, 0.5887], ["C", "2i", 0.253, 0.7025, 0.6448], ["C", "2i", 0.2657, 0.4704, 0.4419], ["C", "2i", 0.2688, 0.821, 0.5502], ["C", "2i", 0.2833, 0.5882, 0.3497], ["C", "2i", 0.2836, 0.7636, 0.405], ["H", "2i", 0.0147, 0.9181, 0.142], ["H", "2i", 0.0385, 0.0662, 0.3093], ["H", "2i", 0.0372, 0.4206, 0.8463], ["H", "2i", 0.1096, 0.1504, 0.1531], ["H", "2i", 0.2567, 0.9714, 0.9637], ["H", "2i", 0.2623, 0.3582, 0.8993], ["H", "2i", 0.2669, 0.3335, 0.4037], ["H", "2i", 0.2682, 0.9578, 0.5885], ["H", "2i", 0.3298, 0.0406, 0.805], ["H", "2i", 0.297, 0.8581, 0.334], ["H", "2i", 0.2999, 0.546, 0.237], ["O", "2i", 0.2212, 0.232, 0.6276], ["O", "2i", 0.2647, 0.7207, 0.048], ["O", "2i", 0.453, 0.3168, 0.0926], ["N", "2i", 0.2382, 0.7621, 0.7919], ["S", "2i", 0.3304, 0.6625, 0.9108]], "relaxed_in": "r²SCAN+rVV10", "starting_structure": "a measured one from the Crystallography Open Database"}, "ground_state": {"method": "r²SCAN+rVV10", "program": "dft", "energy_above_hull_meV_per_atom": 226, "magnetic_order": "none"}, "notes_on_the_results": {"notes": ["Every transition is moved up by 0.79 eV, which makes the least direct gap 3.54 eV, as in HSE06. The band gap in HSE06 is 3.46 eV, and without phonons nothing is absorbed between the two.", "The transition across r²SCAN+rVV10's least direct gap, at a point near k = (0.4, 0.02, −0.01), is weak: its Kane energy 2|p|²/m is 0.24 eV, as a mean over polarisations. The first transition at that point whose mean Kane energy is 1 eV or more lies 1.21 eV higher. But absorption is strong just above that gap, so the transition across the least direct gap doesn't describe the edge.", "Some polarisation reaches 1 per μm at 3.54 eV, and at 3.69 eV all of them do, a spread of 0.15 eV. The first polarisation lies at 23° from b and the last nearly perpendicular to the bc plane, 88° apart.", "Up to 11 eV, the mean ε₂, smoothed by 0.1 eV, has 5 peaks, of which the lowest in energy and the most prominent are 1.8 at 3.7 eV, 2.4 at 4.8 eV, 2.6 at 5.6 eV and 1.5 at 6.8 eV.", "The remaining notes are on the crystal's structure and ground state.", "Its volume ends 7% smaller than in the measured structure from which it began. The calculation leaves out thermal and zero-point expansion."]}, "run_times": {"this_property": ["HSE06 single point with band energies (52 atoms, 24 k-points, bands at 5 k-points): 30 s on 32 vCPUs (AMD EPYC).", "r²SCAN+rVV10 single point with independent-particle optics (52 atoms, 45 k-points, 201 bands, k·p interpolation between the k-points): 52 s on 16 vCPUs (AMD EPYC).", "r²SCAN+rVV10 single point with independent-particle optics (52 atoms, 45 k-points, 1 k-point for the optics, 72 empty bands): 31 s on 16 vCPUs (AMD EPYC).", "Together these used 38 vCPU-minutes."]}}